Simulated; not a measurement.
{"formula": "Ni3AlGe", "space_group": "P-1", "property": "Bader charges", "method": {"name": "r²SCAN, with Bader's analysis of the density", "program": "our DFT code", "known_error": "In our tests on over 100 crystals, our DFT code's and VASP's mean charges of an element differed by 0.01 e in the median, and by about 0.3 e at most, in perchlorates, where our DFT code's match a calculation with all the electrons."}, "notes": ["Sites are numbered by element in the order of the structure's list, and are given only where an element's atoms differ by 0.05 e or more.", "A Bader charge is not an oxidation state: in a salt it's usually smaller, and in an alloy it also counts how the atoms share the space.", "Our own script averages the atoms' charges, and gives any maximum of the density on a bond between two like atoms of a non-metal or metalloid to those atoms.", "Electrons between the atoms, as in an electride, count as an atom's unless the density has a maximum there."], "structure": {"cell": {"a": 4.65, "b": 4.679, "c": 6.465, "alpha": 72.58, "beta": 71.58, "gamma": 62.83}, "sites": [["Ni", "2i", 0.0362, 0.2521, 0.4513], ["Ni", "2i", 0.2368, 0.2199, 0.0384], ["Ni", "2i", 0.3449, 0.7541, 0.7681], ["Al", "2i", 0.4686, 0.2298, 0.6331], ["Ge", "2i", 0.1529, 0.7024, 0.1647]], "relaxed_in": "r²SCAN", "starting_structure": "a calculated one from the Alexandria database"}, "values": {"mean_charges_e": {"Ni": -0.6, "Al": 1.88, "Ge": -0.07}, "charges_of_unlike_sites_e": {"Ni1": -0.75, "Ni2": -0.34, "Ni3": -0.72}, "mean_basin_volumes_Å3": {"Ni": 13.0, "Al": 5.8, "Ge": 13.7}}, "ground_state": {"method": "r²SCAN", "program": "our DFT code", "energy_above_hull_meV_per_atom": 83, "magnetic_order": "none"}, "run_times": {"this_property": ["Our DFT code, r²SCAN single point with Bader charges (10 atoms, 770 k-points): 51 s on 16 vCPUs (Intel Xeon)."]}}